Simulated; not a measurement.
{"formula": "MnCr2Te4", "space_group": "Fd-3m", "property": "band gap", "method": {"name": "HSE06, without phonons or spin–orbit coupling", "program": "dft", "known_error": "In our tests on 44 magnetic insulators of 3d metals, HSE06 missed the measured gap, mostly an edge of absorption, by 0.7 eV on average, and was usually too wide."}, "notes": ["The least direct gap is taken within one spin.", "Spin–orbit coupling, which is left out, may narrow or close this gap.", "In our tests on 257 tellurides, it took 0.2 eV off the gap in the median, and up to 0.6.", "HSE06's band edges were sought on its k-mesh, at points where the ground state's bands lie at or near their edges, and where its own levels pointed to a narrower gap. So a place that symmetry doesn't fix is usually taken from those bands, and is only rough.", "HSE06 can open a false gap in a magnetic chalcogenide, pnictide or intermetallic compound of V, Cr, Fe, Co or Ni that is really a metal, or make a real gap far too wide: in one of our tests three times the measured one.", "HSE06 with spin–orbit coupling isn't set up here for magnets.", "Coordinates of k are in the reciprocal axes of the conventional cell.", "The remaining notes are on the crystal's structure and ground state.", "r²SCAN+rVV10 can give a metal moments that are too large, or that the real one lacks, and can choose the wrong order."], "caution": "The crystal's structure or ground state is in some doubt; see the notes after the results.", "structure": {"origin_choice": 2, "cell": {"a": 11.465}, "sites": [["Mn", "8a", 0.125, 0.125, 0.125], ["Cr", "16d", 0.5, 0.5, 0.5], ["Te", "32e", 0.2602, 0.2602, 0.2602]], "relaxed_in": "r²SCAN+rVV10", "starting_structure": "a guess, made by putting other elements into another crystal's structure, and relaxing or resizing it with learned potentials"}, "values": {"band_gap_eV": 0.25, "gap_type": "indirect", "valence_top_at": "Γ", "conduction_bottom_at": "near k = (0.85, 0, 0)", "least_direct_gap_eV": 1.04, "least_direct_gap_at": "near k = (0.62, 0, 0)", "band_gap_with_spin_orbit_eV": null}, "ground_state": {"method": "r²SCAN+rVV10", "program": "dft", "energy_above_hull_meV_per_atom": 0, "band_gap_eV": 0.0, "band_gap_with_spin_orbit_eV": 0.0, "magnetic_order": "ferromagnetic"}, "notes_on_the_results": {"notes": ["Both edges belong to the majority spin.", "The remaining notes are on the crystal's structure and ground state.", "The Mn ions lie on a symmetry axis and, by a rough count from the net moment, may have their d level partly filled, and no run started from a Jahn–Teller distortion that alternates from ion to ion. So r²SCAN+rVV10 could have missed a gap that needs such a distortion, or an order of the orbitals or charges.", "The ground state's bands, in r²SCAN+rVV10, touch or overlap only slightly, and that functional can close a real gap.", "Spin–orbit coupling takes the ground state's density of states at the Fermi level from 0.07 to 0.11 per eV per atom."]}, "run_times": {"this_property": ["HSE06 single point with band energies, 2 runs (14 atoms, 4×4×4 k-mesh, bands at 3 k-points, spin-polarised): 48 to 97 s each on 32 vCPUs (AMD EPYC).", "PBEsol+U single point, 6 runs (14 atoms, 2×2×2 k-mesh, spin-polarised): 6 to 14 s each on 4 vCPUs (AMD EPYC), summing to 63 s.", "PBEsol+U search for the lowest filling of the orbitals (14 atoms, 2×2×2 k-mesh, spin-polarised, light settings): 3.0 min on 4 vCPUs (AMD EPYC).", "Together these used 94 vCPU-minutes."]}}